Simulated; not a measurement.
{"formula": "Tl2BaIrO6", "space_group": "Pmn2_1", "property": "Mössbauer parameters", "of": {"nucleus": "193Ir"}, "method": {"name": "r²SCAN", "program": "dft", "known_error": "These runs use the DFT code's usual PAW data, as the ground state did."}, "notes": ["The hyperfine field rests on the calculated magnetic order, leaves out its orbital and dipolar parts, which can be as large, and isn't given as a value. It has hardly been tested at this nucleus, and may be several times off.", "Spin–orbit coupling is left out, which can move the gradients at and beside Tl and Ir. In our tests it moved some heavy elements' by next to nothing, and Bi's in Bi₂Se₃ by over half.", "The gradients are those of the magnetic state, whose order, uneven filling of the orbitals or slight distortion can give a site a gradient or an asymmetry that the structure's symmetry forbids.", "The gradient at Ir depends on how its open d shell is filled, which spin–orbit coupling, left out here, can change. In our tests on four salts of Fe with nearly degenerate d orbitals, the splittings were mostly 1.6 to 3 times too large.", "The remaining notes are on the crystal's structure and ground state.", "Without a U, r²SCAN can turn an insulating oxide or halide with moments into a metal.", "The magnetic orders were compared without spin–orbit coupling, which is strong on Ir, and can change which is lowest.", "r²SCAN can give a metal moments that are too large, or that the real one lacks, and can choose the wrong order."], "caution": "The crystal's structure or ground state is in some doubt; see the notes after the results.", "structure": {"cell": {"a": 8.209, "b": 5.904, "c": 6.138}, "sites": [["Tl", "4b", 0.2179, 0.2146, 0], ["Ba", "2a", 0, 0.3092, 0.4819], ["Ir", "2a", 0, 0.7266, 0.024], ["O", "2a", 0, 0.011, 0.182], ["O", "2a", 0, 0.4263, 0.8757], ["O", "4b", 0.1674, 0.5929, 0.208], ["O", "4b", 0.1711, 0.8623, 0.8411]], "relaxed_in": "r²SCAN", "starting_structure": "a calculated one from the Alexandria database"}, "values": {"sites": {"Ir": {"isomer_shift_mm_per_s": -0.01, "quadrupole_splitting_mm_per_s": -3.04, "Vzz_1e21_V_per_m2": -19.6, "asymmetry": 0.18, "Vzz_axis": "towards a neighbouring O", "contact_hyperfine_field_T": null}}}, "ground_state": {"method": "r²SCAN", "program": "dft", "energy_above_hull_meV_per_atom": 60, "magnetic_order": "ferromagnetic", "kind_of_order_is_decided_in_this_method": false}, "notes_on_the_results": {"notes": ["The parameters are for atoms at rest. Velocities are for the γ ray of 73 keV. The splitting has the sign of eQVzz, for the ground level's tabulated quadrupole moment Q of +751 mb (Stone, IAEA, INDC(NDS)-0833, 2021).", "At Ir the calculation gives a contact hyperfine field of −40.5 T, counted as positive along the crystal's net spin moment.", "By Löwdin's projections in the DFT code, Ir's d orbitals hold 6.78 electrons, and dxy + dx²−y² − (dxz + dyz)/2 − dz² is −0.32, with z along the axis of Vzz. These counts move charge from anions to cations, so they compare only between sites with like neighbours, and to about 0.03 electron. A positive imbalance makes Vzz more positive, but uneven p orbitals, which aren't counted, often outweigh it.", "The isomer shift is against Ir metal, from the density at the nucleus by a straight line that is fitted to the measured shifts of 7 sites. So few sites make the known error itself unsure, and five of them are complex ions, which we calculated in salts of our own choice.", "The remaining notes are on the crystal's structure and ground state.", "The crystal's relaxation began in space group P2_1/c with 20 atoms in the primitive cell, and didn't keep that symmetry.", "The magnetic order is undecided, since the lowest states are too close to rank with confidence."]}, "run_times": {"this_property": ["r²SCAN single point with electric field gradients (40 atoms, 168 k-points, spin-polarised): 3.7 min on 16 vCPUs (Intel Xeon).", "r²SCAN single point with electric field gradients on a coarser k-mesh as a check (40 atoms, 100 k-points, spin-polarised): 97 s on 16 vCPUs (Intel Xeon).", "r²SCAN single point (40 atoms, 192 k-points, spin-polarised): 17 min on 16 vCPUs (Intel Xeon).", "Together these used 5.8 vCPU-hours."]}}